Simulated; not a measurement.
{"fragment": "SiHCl2", "formula": "SiHCl2", "covered_by": "C6H6*, 3 in the cell, or 1.7 a nm²", "abbreviations": {"C6H6": "benzene, C6H6"}, "face": "C54-TiSi₂(111)", "about": "Part of a network of reactions for the thermal atomic layer deposition of TiSi2 on itself. The slab was cut from the crystal at rev-vdW-DF2's lattice (a = 4.805, b = 8.267, c = 8.541 Å), and is 6.9 Å thick, with its lowest 42% of atoms held and Si outermost. In rev-vdW-DF2 it had the lowest surface energy of 26 endings of 9 low-index faces that aren't polar, each in its smallest cell, at chemical potentials midway between those of the film's equilibria with its two neighbouring solids. In rev-vdW-DF2's tests of this slab with Cl, CO and an adatom, a finer k-mesh than the energies' moved an energy of adsorption by up to 0.01 eV (1.1%), a wider cell (where the site was the same) by 0.006 eV (0.5%), and more held layers by 0.04 eV (3.5%), where the percentages are of those energies' mean size. The film is taken to be this form of the crystal, though it may grow in another, or be amorphous.", "method": "Plane-wave PAW DFT in our DFT code. rev-vdW-DF2 made the structures and vibrations, from starts that learned potentials proposed, and r²SCAN+rVV10, optB88-vdW and RPBE are single points on those structures. optB88-vdW is close kin to rev-vdW-DF2, so their agreement shows little. RPBE has no dispersion, so it binds large fragments too weakly, to the slab and to each other. A star marks what is adsorbed. Energies are electronic, with no zero-point energy unless they say so. PET-MAD ran with D3 dispersion. The slab is Ti32Si64, with its lowest 40 atoms held, in a cell of 1.82 nm² by 25 Å, with a dipole correction. Its k-mesh is 2×2 shifted for structures and 2×2 shifted for energies, which are extrapolated from a Gaussian smearing of 0.2 eV. Each energy had a search for lower electronic states. rev-vdW-DF2's also tested for a magnet, and the other methods have spin only where it found one. In a bond or a structure the slab's atoms are marked (s) and the layer's (l), and z is from the slab's highest atom under the layer alone. Atoms count as bonded within 1.22 times the sum of their covalent radii plus 0.1 Å, and hollows of different stacking aren't told apart. Wavenumbers are with the slab held still, so by the reduced mass the stretch of a bond to one of its atoms is too low, by up to about half where that atom is much the lighter. The layer is held still too, so the stretch of a heavy atom's bond to one of its light atoms can be several times too low. The layer's copies are spectators, and whatever the equation names is added to them. Every structure has that same count, which stay whole on the slab but are arranged anew, and its energy is taken against the layer alone, as its own search arranged it, which needn't be the lowest way. What is added can squeeze the spectators into the rest of a small cell, which can cost more than on a wide face at this coverage. Only a metal atom that is added, bare or in a complex, may bond to spectators, and not if one of its ligands is their like. Any other bond to one counts as another species, and so as another step. Whether such a layer would form, or last at a process's temperature, isn't tested here.", "the_layer_alone_in_rev-vdW-DF2": {"copies_by_their_bonds": {"no bond to the slab": 3}}, "known_errors": ["Against 9 binding energies of H, O and small molecules on Ru, Rh and Ir, derived from measurements, the mean absolute error was 0.33 eV (29% of the mean size) in rev-vdW-DF2, 0.49 (43%) in r²SCAN+rVV10, 0.33 (29%) in optB88-vdW and 0.29 (25%) in RPBE. In rev-vdW-DF2, all of them were too strong. RPBE's error is mostly that of NH₃ and two alkanes, which it binds too weakly or not at all. In rev-vdW-DF2, 7 differences between them of over 0.2 eV (0.61 on average) were 25% off, and 100% had the right sign. So rev-vdW-DF2 missed our pass mark (0.2 eV and 25%, with differences under 50% off and 85% right in sign). Trends between faces are barely tested. No measured case had a halogen, a precursor or a large ligand, or was on Mo or a compound.", "That check is of clean faces. Among spectators only two values were checked, water's binding among O on Ru and CO's barrier to burning among O on Rh (with 0.44 of a layer, against the measured 0.5), and the mean absolute error was 0.18 eV (20% of the mean size) in rev-vdW-DF2, 0.33 (37%) in r²SCAN+rVV10, 0.18 (21%) in optB88-vdW and 0.27 (30%) in RPBE. These are too few for a pass.", "A lower arrangement may exist. A fragment that is no step's reactant has seldom had such a start.", "Of 161 random states and tops on covered faces, a search twice as long from another seed found one lower by over 0.1 eV for 29 (18%), by 1.12 eV at most, and only a higher one for 25. It found one for 1 of the 2 that had none.", "In 14 random cases with no spin in the narrower cells, VASP's r²SCAN+rVV10 gave the saddles' heights over their two ends within 0.008 eV of this program's on average (1.0% of their mean size), and 0.04 eV at worst."], "search": "The learned potential PET-MAD relaxed 72 starts, and then 32 changes to the lowest. Some were set aside, as it bonded to a spectator (11 starts); it broke up (3 starts). Another learned potential relaxed the lowest again. DFT relaxed 4 of the proposed structures.", "reaction": "2 HCl(g) + SiH4(g) → SiHCl2* + 2.5 H2(g)", "its_energy_eV": {"covered": {"rev-vdW-DF2": -2.55, "r²SCAN+rVV10": -2.52, "optB88-vdW": -2.65, "RPBE": -1.52, "range": "1.13 eV, 49% of their mean size (0.13 eV without RPBE)", "signs": "agree"}, "clean": {"rev-vdW-DF2": -2.3, "r²SCAN+rVV10": -2.29, "optB88-vdW": -2.34, "RPBE": -1.38}}, "rise_from_the_clean_face_eV": {"rev-vdW-DF2": -0.26, "r²SCAN+rVV10": -0.22, "optB88-vdW": -0.31, "RPBE": -0.14, "range": "0.17 eV, 73% of their mean size (0.09 eV without RPBE)", "signs": "agree"}, "in_rev-vdW-DF2": {"bonded": "Si to 2 Si and 1 Ti", "bonded_on_the_clean_face": "Si to 1 Ti", "bonds_to_the_slab_Å": {"Si2–Ti(s)": [2.61], "Si2–Si(s)": [2.85, 2.91]}, "own_bonds_Å": {"Cl1–Si2": 2.16, "Si2–H3": 1.5, "Si2–Cl4": 2.16}, "bader_charge_e": -0.54, "bader_charges_e": {"Cl1": -0.75, "Si2": 1.6, "H3": -0.65, "Cl4": -0.75}, "work_function_eV": {"the_layer_alone": 4.35, "with_it": 4.79}, "wavenumbers_cm-1": "34 49 53 107 116 179 246 401 409 724 761 2060", "to_the_nearest_spectators_Å": ["H3–H(l) 2.70", "Cl1–H(l) 2.94", "Cl1–H(l) 3.08"], "structure_Å": "Cl1 0.00 0.00 2.77; Si2 0.89 -1.56 1.57; H3 0.21 -2.77 2.16; Cl4 2.81 -1.70 2.55; Ti(s) 0.86 -0.96 -0.96; Si(s) 1.62 -3.28 -0.65; Si(s) -1.46 -1.42 -0.05; H(l) -2.36 -2.55 2.96; H(l) 2.01 2.14 2.89; H(l) -2.52 1.65 3.40"}, "notes": ["Some of the clean face's values are from a cell of another width."], "run_times": ["a search for a fragment's layers with the learned potential PET-MAD (192 atoms): 5,663 s on 16 vCPUs (AMD EPYC).", "anneals by molecular dynamics, and relaxations with a learned potential, and not DFT (132 atoms): 143 s on one shared H100.", "relaxations with a learned potential, and not DFT, 2 runs (132 to 136 atoms): 2 to 3 s each on one shared H100.", "rev-vdW-DF2 relaxation of a slab in our DFT code, 8 runs (132 to 136 atoms): 192 to 919 s each on 16 vCPUs (AMD EPYC, Intel Xeon).", "rev-vdW-DF2 single point on a slab in our DFT code, with a search for lower electronic states, 4 runs (132 to 136 atoms): 32 to 344 s each on 16 vCPUs (AMD EPYC, Intel Xeon).", "a search for a fragment's poses with the learned potential PET-MAD (100 atoms): 398 s on 16 vCPUs (AMD EPYC).", "a search for a fragment's poses among spectators with the learned potential PET-MAD (136 atoms): 506 s on 16 vCPUs (AMD EPYC).", "r²SCAN+rVV10 single point on a slab in our DFT code, with a search for lower electronic states, 2 runs (132 to 136 atoms): 121 to 161 s each on 16 vCPUs (AMD EPYC).", "optB88-vdW single point on a slab in our DFT code, with a search for lower electronic states, 2 runs (132 to 136 atoms): 52 to 56 s each on 16 vCPUs (AMD EPYC).", "RPBE single point on a slab in our DFT code, with a search for lower electronic states, 2 runs (132 to 136 atoms): 31 to 50 s each on 16 vCPUs (AMD EPYC).", "rev-vdW-DF2 force constants of an adsorbate by finite differences in our DFT code (136 atoms): 352 s on 16 vCPUs (AMD EPYC)."]}